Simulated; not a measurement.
{"formula": "ScAgAu2", "space_group": "Pmmn", "property": "optical response and colour of a metal", "method": {"name": "r²SCAN", "program": "dft", "known_error": "In our tests on 21 metals, its reflectance near 633 nm missed the measured one by 4 percentage points in the median, but by 19 to 28 in copper, TiN and AuAl₂, and in an earlier test by 38 in VN."}, "notes": ["The spectrum is that of independent particles, without local fields or spin–orbit coupling. The free electrons' damping isn't calculated, but taken as 0.1 eV. The transitions between bands are smeared by 0.1 eV, and their lifetimes, which would smooth peaks and dips, are left out.", "A reflectance is a flat surface's at normal incidence, and the colour is that of its mirror reflection in daylight. They and ε are means over polarisations. The film is free-standing and has that mean ε, and the sunlight is AM1.5G. The sphere is far smaller than the wavelength, and a value for a range is a mean over photon energy. The dip is the lowest clear local minimum from 390 to 750 nm, and its place is only rough.", "r²SCAN puts the filled d bands of Ag and Au too high, so any transitions from them begin too low, in a true metal by some tenths of an eV.", "The lowest plasmon is taken as the first energy at which ε₁ rises through zero with an ε₂ under 2, or under 5 if that zero is sharp. The strongest peak of energy loss can lie far higher. Over 8 eV ε₁ often grazes zero, so the plasmon can be many eV wide, and another zero could have counted. Its energy hasn't been tested against measurement."], "structure": {"origin_choice": 2, "cell": {"a": 4.802, "b": 6.103, "c": 4.92}, "sites": [["Sc", "2a", 0.25, 0.25, 0.177], ["Ag", "2b", 0.25, 0.75, 0.1832], ["Au", "4e", 0.25, 0.5021, 0.6827]], "relaxed_in": "r²SCAN", "starting_structure": "a calculated one from the Open Quantum Materials Database"}, "values": {"unscreened_plasma_energy_of_free_electrons_eV": 5.4, "least_unscreened_plasma_energy_over_polarisations_eV": 4.51, "polarisation_of_plasmon_and_onset": "along b", "lowest_plasmon_eV": 10.02, "interband_onset_eV": null, "reflectance_percent": {"450 nm": 39, "550 nm": 54, "633 nm": 62, "650 nm": 64}, "permittivity_at_633_nm": {"ε1": -6.0, "ε2": 11}, "dip_in_reflectance": {"wavelength_nm": 400, "reflectance_percent": 31}, "interband_ε2": {"0.5 eV": 85, "0.75 eV": 45, "1 eV": 28, "1.25 eV": 20, "1.5 eV": 15, "2 eV": 11, "3 eV": 6.8, "5 eV": 8.8}, "plasmonic_quality_−ε1/ε2_at_633_nm": 0.53, "colour_CIELAB": {"L*": 79, "a*": 0, "b*": 15, "C*": 15}, "sunlight_absorbed_by_an_opaque_piece_percent": 36, "daylight_through_a_10_nm_film_percent": 38, "width_of_hyperbolic_range_eV": 0.0, "absorption_of_a_small_sphere_in_water_um2_per_um3": {"400 to 700 nm": 26, "700 to 1350 nm": 4.8}, "mean_interband_ε2_from_800_to_2500_nm": 35}, "ground_state": {"method": "r²SCAN", "program": "dft", "energy_above_hull_meV_per_atom": 77, "magnetic_order": "none"}, "notes_on_the_results": {"notes": ["The free electrons' plasma energy is 5.40 eV (5.7 along a, 5.9 along b and 4.5 along c). The plasmon is given for light polarised along b, where the crystal conducts best. That polarisation's ε₁ first rises through zero at 3.00 eV, but with an ε₂ of 6.0 that is too damped to count as a plasmon. The lowest zero that is sharp, or has little loss, is the plasmon at 10.02 eV.", "Up to 8 eV, the mean ε₂ of the transitions between bands has a local peak of 14 at 3.9 eV. For light polarised along b, the ε₂ of the transitions between bands is already over 1 at 0.3 eV, the lowest energy that is looked at, so no onset is given. A clear window, in which it stays under 1 just above the plasmon, is looked for only where the plasmon lies under 5 eV.", "At 633 nm, by axis, ε is −6.1 + 8.4i along a, −9.6 + 7.3i along b and −2.3 + 18i along c. Depending on the polarisation, it reflects 59% along a, 71% along b and 55% along c, a contrast of 16 points.", "Between 0.5 and 5 eV, a small sphere of it in water absorbs with its most prominent peak at 2.68 eV, where its cross-section for each volume is 35 μm² per μm³ and ε is −2.8 + 6.8i for the polarisation that absorbs most. By 5 eV that cross-section has risen further, to 62. The sphere's plasmon needs ε₁ near −3.5 and a small ε₂.", "From 2.67 eV to 3.00 eV, ε₁ is negative for one polarisation and positive for another, and that is the widest of several such stretches. But to count as hyperbolic it has to be larger in size than ε₂ in both, and no such range is 0.05 eV wide. Within that stretch it comes nearest at 2.86 eV, where ε is 1.7 + 6.8i along a, −1.6 + 6.4i along b and 0.70 + 8.0i along c."]}, "run_times": {"this_property": ["r²SCAN single point with independent-particle optics (8 atoms, 420 k-points, 210-point k-mesh for the optics, 123 bands, k·p interpolation between the k-points): 47 s on 4 vCPUs (AMD EPYC)."]}}